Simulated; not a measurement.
{"formula": "Tl2TeI6", "space_group": "P2_1/c", "property": "the gap, split-off energies, and Rashba and valley splittings of an insulator", "method": {"name": "a study of the band edges with spin–orbit coupling, starting from the crystal as relaxed in r²SCAN+rVV10", "program": "dft", "settings": {"functional": "r2SCAN"}, "run_in": "r²SCAN with spin–orbit coupling", "as_run": ["The DFT code calculated the crystal again in r²SCAN with spin–orbit coupling, self-consistently and with no atom moved."], "in_general": "The DFT code finds the band edges self-consistently with spin–orbit coupling, on the ground state's structure. A Rashba or other linear coefficient is half the slope at which the spins' branches part, from where time reversal joins them. In r²SCAN, split-off energies lie typically 5% under the measurements in Carrier and Wei (arXiv:cond-mat/0403409). One giant Rashba splitting matches Sakano's photoemission (arXiv:1205.3005). The gaps are too narrow. The DFT code gives the levels and spins. Our own scripts take their differences and slopes, and take the crystal field out of a split-off energy by Hopfield's model."}, "notes": ["The DFT code calculated the crystal again in r²SCAN with spin–orbit coupling, self-consistently and with no atom moved.", "The crystal has an inversion, which with time reversal keeps every level twofold, so no band's spins are split."], "structure": {"cell": {"a": 7.682, "b": 8.34, "c": 13.541, "beta": 123.75}, "sites": [["Tl", "4e", 0.2903, 0.096, 0.753], ["Te", "2a", 0, 0, 0], ["I", "4e", 0.1619, 0.0061, 0.2553], ["I", "4e", 0.2266, 0.6947, 0.0394], ["I", "4e", 0.3616, 0.1917, 0.0443]], "relaxed_in": "r²SCAN+rVV10", "starting_structure": "a measured one from the Crystallography Open Database"}, "values": {"band_gap_with_spin–orbit_coupling_in_r²SCAN_in_eV": 1.49, "split-off_energy_of_the_valence_edge_in_r²SCAN_in_eV": null, "spin_splitting_at_the_valence_edge_in_r²SCAN_in_meV": 0, "linear_coefficient_of_the_valence_edge's_spin_splitting_in_r²SCAN_in_eV_Å": 0, "share_of_Rashba's_pattern_in_the_valence_edge's_spins_in_r²SCAN_in_%": 0, "share_of_the_valence_edge's_spins_on_one_axis_in_r²SCAN_in_%": null, "overall_share_of_the_valence_edge's_spins_on_one_axis_in_r²SCAN_in_%": null, "split-off_energy_of_the_conduction_edge_in_r²SCAN_in_eV": null, "spin_splitting_at_the_conduction_edge_in_r²SCAN_in_meV": 0, "linear_coefficient_of_the_conduction_edge's_spin_splitting_in_r²SCAN_in_eV_Å": 0, "share_of_Rashba's_pattern_in_the_conduction_edge's_spins_in_r²SCAN_in_%": 0, "share_of_the_conduction_edge's_spins_on_one_axis_in_r²SCAN_in_%": null, "overall_share_of_the_conduction_edge's_spins_on_one_axis_in_r²SCAN_in_%": null, "valley_splitting_of_the_valence_edge_in_r²SCAN_in_meV": 0}, "notes_on_the_results": {"notes": ["Band gap with the coupling: 1.49 eV, indirect, from a point near k = (0.06, 0.17, −0.25) to the zone-boundary point k = (0.5, 0, 0), against 1.69 eV without it. At the conduction edge's k-point the direct gap is only 75 meV wider. Here k is in the reciprocal axes of the conventional cell.", "Without the coupling, neither edge is a threefold level that lies clear of the other bands, so no split-off energy is given."]}, "run_times": {"this_calculation": ["r²SCAN single point (18 atoms, 18 k-points): 16 s on 4 vCPUs (AMD EPYC).", "r²SCAN single point (18 atoms, 60 k-points): 14 s on 16 vCPUs (Intel Xeon).", "r²SCAN single point with band energies, 3 runs (18 atoms, 18 k-points): from 14 s (bands at 17 k-points) to 21 s (bands at 64 k-points) on 16 vCPUs, summing to 52 s.", "r²SCAN+SOC single point with band energies (18 atoms, 18 k-points, with a search for the band edges over many further k-points): 32 s on 16 vCPUs (Intel Xeon).", "Together these used 27 vCPU-minutes."]}}